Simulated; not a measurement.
{"formula": "BaCeI4", "space_group": "C2/c", "property": "magnetic moments under pressure", "method": {"name": "r²SCAN+U (U = 1 eV on Ce), from cells of slightly less and more volume with the shape and atoms relaxed, at 0 K", "program": "dft", "known_error": "In our tests of r²SCAN on three strongly magnetic metals, the net moment's fall with pressure was within 12% of the measured one in two of them, but three times too small in YFe₂, and in 29 crystals whose d ln m/d ln V was 1 or more, another meta-GGA found no magnetic order in half, and typically differed by a factor of two in the rest."}, "notes": ["The values leave out spin–orbit coupling.", "The remaining notes are on the crystal's structure and ground state.", "r²SCAN+U can choose the wrong magnetic order, or give one to a crystal that really has none."], "caution": "The crystal's structure or ground state is in some doubt; see the notes after the results.", "values": {"log_moment_slope_with_log_volume": 0.94, "hydrostatic_bulk_modulus_GPa": 19.7}, "structure": {"cell": {"a": 10.498, "b": 15.265, "c": 7.547, "beta": 122.84}, "sites": [["Ba", "4e", 0, 0.1353, 0.25], ["Ce", "4e", 0, 0.5002, 0.25], ["I", "8f", 0.1164, 0.3256, 0.5849], ["I", "8f", 0.2022, 0.0622, 0.7758]], "relaxed_in": "r²SCAN+U (U = 1 eV on Ce)", "starting_structure": "a measured one from the Crystallography Open Database"}, "ground_state": {"method": "r²SCAN+U", "program": "dft", "energy_above_hull_meV_per_atom": 0, "magnetic_order": "antiferromagnetic", "kind_of_order_is_decided_in_this_method": false}, "notes_on_the_results": {"notes": ["With 2% less and more volume (steps of 0.02 in ln V), and the shape and atoms relaxed, in the same magnetic order, the pressure changes by +0.41 and −0.37 GPa, which is a bulk modulus of 19.7 GPa. Each 1% of volume changes a by 0.34%, b by 0.38% and c by 0.37%, and the angles too.", "The integral of the spin density's size, which is 0.27 μB per atom, changes by −1.87% when squeezed and by +1.88% when stretched, so d ln m/d ln V is 0.94.", "The remaining notes are on the crystal's structure and ground state.", "Its volume ends 6% larger than in the measured structure from which it began, which is beyond the usual error.", "The magnetic order is undecided, since the lowest states are too close to rank with confidence.", "An order of the f orbitals shifts atoms by up to 0.01 Å, which is averaged out in the structure that is given.", "The crystal comes out as a metal with its U, which suits insulators: a U favours moments, and an order of charges or orbitals that would open a gap can be missed."]}, "run_times": {"this_property": ["r²SCAN+U relaxation in a fixed cell, 8 runs (24 atoms, 100 k-points, spin-polarised): from 6.0 min (1 step) to 20 min (4 steps) on 32 vCPUs (AMD EPYC), summing to 1.7 h.", "r²SCAN+U relaxation in a fixed cell (24 atoms, 100 k-points, spin-polarised, 2 steps): 84 min on 16 vCPUs (AMD EPYC).", "Together these used 77 vCPU-hours."]}}